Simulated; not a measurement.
{"formula": "ZrCl2", "space_group": "R3m", "property": "relaxed structure and ground state", "method": {"name": "r²SCAN", "program": "dft", "in_general": "The crystal is relaxed with density functional theory in a plane-wave PAW code, using r²SCAN, a meta-GGA functional, with spin. DFT starts from a learned potential's guess (PET-MAD or PET-OMat) where that lies near the starting structure, and from the starting structure too where the guess goes far. A few collinear magnetic orders are tried wherever a moment survives, and the relaxation keeps the starting symmetry unless such an order lowers it. All this is at 0 K, for perfectly ordered crystals, without zero-point energy, spin–orbit coupling, a Hubbard U or long-range dispersion forces."}, "values": {"volume_Å3_per_atom": 22.56, "density_g_per_cm3": 3.98, "formation_energy_eV_per_atom": -1.962, "cohesive_energy_eV_per_atom": 4.72, "band_gap_eV": 1.05, "least_direct_gap_eV": 1.59, "magnetic_order": "none"}, "structure": {"cell": {"a": 3.405, "c": 20.221}, "sites": [["Zr", "3a", 0, 0, 0], ["Cl", "3a", 0, 0, 0.2487], ["Cl", "3a", 0, 0, 0.418]], "relaxed_in": "r²SCAN", "starting_structure": "a measured one from the Crystallography Open Database", "before_relaxation": {"space_group": "R3m", "cell": {"a": 3.382, "c": 19.38}, "sites": [["Zr", "3a", 0, 0, 0], ["Cl", "3a", 0, 0, 0.246], ["Cl", "3a", 0, 0, 0.421]]}}, "measured": ["Measured at an unlisted temperature: a = 3.382 Å and c = 19.380 Å (Vestnik Moskovskogo Universiteta, Khimiya 14, 67, 1973; COD 1530902). The relaxed volume is 5.8% larger. In the measured cell, the relaxed fractional coordinates put every atom within 0.06 Å of its measured place."], "notes_on_the_results": {"notes": ["Relaxed ZrCl₂: space group R3m, 3 atoms in the primitive cell, 22.56 Å³ per atom, 3.98 g/cm³", "Neighbours: Zr has 6 Cl at 2.61 Å and 6 Zr at 3.41 Å [ZrCl₆ trigonal prism]. Cl1 has 3 Zr at 2.61 Å. Cl2 has 3 Zr at 2.61 Å.", "The strongest bonds, judged by their lengths, form layers, and the shortest contact between those is Cl–Cl at 3.86 Å.", "Formation energy: −1.962 eV per atom, from ω-Zr (space group P6/mmm, lower in r²SCAN than its usual form) and Cl₂ molecules.", "Cohesive energy: 4.72 eV per atom, from free atoms. The elements' own are Zr 5.69, Cl 1.30. The calculated values leave out spin–orbit coupling.", "Magnetism: no moments. No lower state came from starting with parallel or opposed spins.", "Band gap (r²SCAN): 1.05 eV, indirect, from a point near k = (0.34, 0.34, 0) to a point near k = (0.12, 0.12, 0). The least direct gap is 1.59 eV, at the zone-boundary point k = (0, 0, 1.5). Here k is in the reciprocal axes of the conventional cell."]}, "run_times": {"this_calculation": ["r²SCAN single point, 3 runs: from 1 s (3 atoms, 100 k-points, light settings) to 16 s (3 atoms, 196 k-points, spin-polarised) on 4 vCPUs (Intel Xeon), summing to 25 s.", "r²SCAN relaxation, 2 runs (3 atoms): 16 s (578 k-points, 4 steps) and 26 s (196 k-points, 7 steps) on 4 vCPUs (Intel Xeon).", "r²SCAN single point with band energies, 2 runs (3 atoms, 196 k-points): 4 s (bands at 44 k-points) and 7 s (bands at 90 k-points) on 4 vCPUs (Intel Xeon).", "Together these used 5.2 vCPU-minutes."]}}